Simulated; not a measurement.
{"formula": "Na3AmTa4O12", "space_group": "Amm2", "property": "band gap", "method": {"name": "HSE06, without phonons or spin–orbit coupling", "program": "dft", "known_error": "In our tests HSE06 left no gap in two magnets that are measured to have one of about 1 eV or more."}, "notes": ["The calculation keeps the crystal's symmetry, so it could miss a gap that needs orbitals or charges to order, or atoms to pair.", "The remaining notes are on the crystal's structure and ground state.", "Nearly all the compounds of Am from which the hull is built are copies of like elements' compounds, so a missing competing phase is likelier than usual.", "A partly filled 5f shell has several states in r²SCAN, and a calculation can end in one that is up to 0.1 eV per atom above the lowest, with another gap and another ranking of the magnetic orders. In our tests against measurement, r²SCAN bound trivalent americium too weakly, by about 0.8 eV for each Am atom, and tetravalent by 0.4. So it can make americium divalent where it really isn't.", "The ground state's moments on americium are the spins alone, without the orbital moments that spin–orbit coupling brings. In trivalent americium, the usual kind, the orbital moment cancels the spin, so americium may really have no moment.", "r²SCAN puts the filled 5f levels of americium too high and the empty ones too low, which can close a gap, and then makes its magnetic order unreliable.", "Without a U, r²SCAN can turn an insulating oxide or halide with moments into a metal.", "r²SCAN can give a metal moments that are too large, or that the real one lacks, and can choose the wrong order."], "structure": {"cell": {"a": 7.871, "b": 7.805, "c": 7.908}, "sites": [["Na", "2a", 0, 0, 0], ["Na", "2a", 0, 0, 0.4932], ["Na", "2b", 0.5, 0, 0.5096], ["Am", "2b", 0.5, 0, 0.0133], ["Ta", "8f", 0.2464, 0.2489, 0.7513], ["O", "4c", 0.2095, 0, 0.7202], ["O", "4c", 0.295, 0, 0.2779], ["O", "4d", 0, 0.2071, 0.2561], ["O", "4e", 0.5, 0.2081, 0.7462], ["O", "8f", 0.2497, 0.2163, 0.0007]], "relaxed_in": "r²SCAN", "starting_structure": "a guess, made by putting other elements into another crystal's structure, with its cell estimated from like compounds, by learned potentials and a fit to DFT's volumes"}, "values": {"band_gap_eV": 0.0}, "ground_state": {"method": "r²SCAN", "program": "dft", "energy_above_hull_meV_per_atom": 0, "band_gap_eV": 0.0, "band_gap_with_spin_orbit_eV": 0.0, "magnetic_order": "ferromagnetic"}, "notes_on_the_results": {"notes": ["Neither spin has a gap at the Fermi level in HSE06.", "The remaining notes are on the crystal's structure and ground state.", "Spin–orbit coupling takes the ground state's density of states at the Fermi level from 0.16 to 0.25 per eV per atom."]}, "run_times": {"this_property": ["HSE06 single point with band energies, 2 runs (20 atoms, 64 k-points, bands at 4 k-points, spin-polarised): 7.0 to 16 min each on 16 vCPUs (Intel Xeon).", "PBEsol+U single point, 3 runs (20 atoms, 16 k-points, spin-polarised): 26 to 33 s each on 4 vCPUs (Intel Xeon), summing to 87 s.", "PBEsol+U search for the lowest filling of the orbitals (20 atoms, 16 k-points, spin-polarised, light settings): 86 s on 4 vCPUs (Intel Xeon).", "Together these used 6.3 vCPU-hours."]}}